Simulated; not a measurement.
{"material": "Ni(001) on Ta-ended Ta₂N(10−11) (ε-Fe₂N structure)", "family": "metal films on ceramics with which they would react", "design": {"metal": "Ni(001)", "substrate": "Ta2N(10-11):Ta"}, "interface": "Ni(001) on Ta-ended Ta₂N(10−11) (ε-Fe₂N structure)", "metal_structure": "fcc", "model": "A clean film on a clean face, at 0 K. It is strained to a common cell with at least six of its atoms to a layer, and never to a smaller one or a multiple of that, even where the two lattices match, so it usually meets the face at many different sites. The work of adhesion is the work to part them, or twice the metal's surface energy if that is less. The contact angle follows from it by the Young–Dupré equation.", "method": "r²SCAN+rVV10 with PAW at 450 eV, in the DFT code. The learned potential PET-MAD searched for the face's reconstruction and the film's placing, and DFT relaxed the lowest that it found, with the ceramic's lower half held and the film's outer layers rigid. There is no dipole correction. Each material's crystal and surface energy, and an insulator's band edges, were calculated once beforehand, and aren't among this design's timed runs.", "check_against_measurements": {"summary": "This method failed its check. On 45 pairs that would react, changes in the work of adhesion were 1.3 J/m² from those of liquid drops, mostly read at second hand, where 0.45 was allowed and predicting none gives 0.94. Under half of the large changes had the right sign. The drops' works were divided by 0.78, for temperature. A real drop lies on the products of its reaction, while this film lies on the unreacted crystal. The angle was not scored, and the height and any barrier are unchecked.", "properties": {}}, "warnings": ["This face's ending names its highest atoms, or an ionic crystal's highest cation, which needn't make up its whole outer plane.", "The pair was screened for reactions by a potential with no spin, which can miss this metal's."], "work_of_adhesion_J_per_m2": 5.21, "work_to_part_J_per_m2": 5.21, "work_to_part_before_sides_relax_J_per_m2": 5.77, "work_to_part_by_PET_MAD_J_per_m2": 4.97, "given_back_as_sides_relax_J_per_m2": {"film": 0.34, "ceramic": 0.23}, "contact_angle_degrees": 38, "metal_surface_energy_J_per_m2": 2.91, "ceramic_surface_energy_mean_of_both_faces_J_per_m2": 3.28, "first_layer_above_highest_ceramic_atom_angstrom": 1.48, "first_layer_to_nearest_ceramic_atom": {"Ni–Ta": {"least_angstrom": 2.32, "mean_angstrom": 2.45, "film_atoms": 6, "film_atoms_near_the_least": 6, "near_means_within_angstrom": 0.35}, "Ni–N": {"least_angstrom": 2.97, "mean_angstrom": 3.45, "film_atoms": 6, "film_atoms_near_the_least": 3, "near_means_within_angstrom": 0.35}}, "in_the_top_angstrom_of_a_cell_of_the_bare_face": "3 Ta", "area_angstrom2": 35.5, "film_principal_strains": [0.0425, -0.0565], "angle_as_laid_between_film_shortest_in_plane_bond_and_face_shortest_repeat_degrees": 27.0, "k_mesh": [5, 4, 1], "crystals": ["Ta₂N is indexed in P-31m, with a = 5.279 Å, c = 4.921 Å, as DFT relaxed it. It started from the Materials Project's entry mp-1079438, which PET-MAD relaxed first."], "structure_relaxed_by_PET_MAD": {"cell_angstrom": [[1.931, -4.913, 0.0], [7.217, 0.0, 0.0], [0.0, 0.0, 26.876]], "elements": ["Ta", "Ta", "Ta", "N", "Ta", "N", "Ta", "N", "Ta", "Ta", "Ta", "Ta", "N", "Ta", "N", "Ta", "N", "Ta", "Ta", "Ta", "Ta", "N", "Ta", "N", "Ta", "N", "Ta", "Ni", "Ni", "Ni", "Ni", "Ni", "Ni", "Ni", "Ni", "Ni", "Ni", "Ni", "Ni", "Ni", "Ni", "Ni", "Ni", "Ni", "Ni", "Ni", "Ni", "Ni", "Ni", "Ni", "Ni"], "positions_angstrom": [[7.156, -1.806, 14.605], [4.284, -2.136, 14.185], [2.034, -3.909, 13.812], [4.094, -4.03, 13.278], [6.208, -4.163, 13.173], [7.739, -2.677, 12.786], [1.939, -1.062, 12.589], [4.072, -1.196, 12.247], [6.213, -1.337, 11.959], [3.871, -3.16, 11.367], [8.202, -3.403, 10.897], [3.898, -0.35, 10.269], [6.046, -0.46, 9.996], [0.966, -0.565, 9.728], [4.368, -3.956, 9.438], [5.829, -2.422, 9.107], [7.955, -2.501, 8.883], [2.876, -2.638, 8.646], [7.813, -4.457, 8.083], [4.694, -4.74, 7.452], [7.748, -1.654, 6.89], [2.665, -1.759, 6.614], [4.801, -1.769, 6.505], [6.356, -0.297, 6.042], [2.559, -3.684, 5.957], [4.612, -3.585, 5.5], [6.656, -3.904, 5.64], [7.439, -3.84, 15.87], [7.478, -6.793, 16.308], [5.619, -5.244, 15.96], [11.117, -3.571, 16.193], [11.203, -6.953, 15.893], [9.395, -5.083, 16.218], [7.523, -5.147, 17.921], [5.659, -3.624, 17.876], [3.793, -1.895, 17.905], [11.125, -5.275, 17.86], [9.278, -3.504, 17.905], [7.442, -1.999, 17.802], [7.468, -3.568, 19.643], [7.552, -6.844, 19.643], [5.706, -5.206, 19.643], [11.076, -3.568, 19.643], [11.16, -6.844, 19.643], [9.314, -5.206, 19.643], [7.51, -5.206, 21.376], [5.664, -3.568, 21.376], [3.817, -1.931, 21.376], [11.118, -5.206, 21.376], [9.272, -3.568, 21.376], [7.426, -1.931, 21.376]]}, "structure_relaxed_by_DFT": {"cell_angstrom": [[1.931, -4.913, 0.0], [7.217, 0.0, 0.0], [0.0, 0.0, 26.876]], "elements": ["Ta", "Ta", "Ta", "N", "Ta", "N", "Ta", "N", "Ta", "Ta", "Ta", "Ta", "N", "Ta", "N", "Ta", "N", "Ta", "Ta", "Ta", "Ta", "N", "Ta", "N", "Ta", "N", "Ta", "Ni", "Ni", "Ni", "Ni", "Ni", "Ni", "Ni", "Ni", "Ni", "Ni", "Ni", "Ni", "Ni", "Ni", "Ni", "Ni", "Ni", "Ni", "Ni", "Ni", "Ni", "Ni", "Ni", "Ni"], "positions_angstrom": [[7.175, -1.777, 14.589], [4.305, -2.127, 14.146], [2.059, -3.89, 13.796], [4.106, -4.045, 13.284], [6.227, -4.182, 13.153], [7.719, -2.677, 12.774], [1.938, -1.065, 12.526], [4.074, -1.19, 12.218], [6.222, -1.327, 11.929], [3.9, -3.161, 11.361], [8.203, -3.398, 10.888], [3.896, -0.355, 10.244], [6.046, -0.46, 9.996], [0.966, -0.565, 9.728], [4.368, -3.956, 9.438], [5.829, -2.422, 9.107], [7.955, -2.501, 8.883], [2.876, -2.638, 8.646], [7.813, -4.457, 8.083], [4.694, -4.74, 7.452], [7.748, -1.654, 6.89], [2.665, -1.759, 6.614], [4.801, -1.769, 6.505], [6.356, -0.297, 6.042], [2.559, -3.684, 5.957], [4.612, -3.585, 5.5], [6.656, -3.904, 5.64], [7.388, -3.818, 15.834], [7.455, -6.777, 16.29], [5.595, -5.238, 15.936], [11.076, -3.545, 16.201], [11.175, -6.94, 15.914], [9.332, -5.042, 16.214], [7.49, -5.125, 17.908], [5.633, -3.603, 17.861], [3.771, -1.872, 17.9], [11.1, -5.248, 17.844], [9.251, -3.487, 17.914], [7.414, -1.97, 17.802], [7.443, -3.544, 19.642], [7.528, -6.819, 19.642], [5.681, -5.181, 19.642], [11.052, -3.544, 19.642], [11.136, -6.819, 19.642], [9.29, -5.181, 19.642], [7.485, -5.181, 21.375], [5.639, -3.544, 21.375], [3.793, -1.906, 21.375], [11.094, -5.181, 21.375], [9.247, -3.544, 21.375], [7.401, -1.906, 21.375]]}, "notes_on_the_results": {"warnings": ["By PET-MAD's energies of known phases, these two would react, by 0.21 eV an atom. This is their contact before any new phase has grown."]}, "run_times": ["search of a film's placings with PET-MAD (51 atoms): 36 s on 16 vCPUs (Intel Xeon).", "r²SCAN+rVV10 relaxation of a slab, 5 runs (24 to 51 atoms): 88 to 494 s each on 16 vCPUs (AMD EPYC, Intel Xeon)."]}